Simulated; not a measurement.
{"formula": "CaLa2As2", "space_group": "P4/mbm", "property": "plasma frequency and Fermi velocity", "method": {"name": "r²SCAN+rVV10", "program": "The DFT code and BoltzTraP2 26.3.1", "known_error": "In our tests on 28 metals, its plasma frequencies missed the measured ones by 13% in the median and were mostly too high, most of all in the magnets Fe and FeSn, at 1.7 and 2.6 times the measured."}, "notes": ["BoltzTraP2 interpolated the bands from 518 irreducible k-points. The sums over the Fermi surface are at 300 K, without spin–orbit coupling. The plasma frequency is Drude's, unscreened. All electrons are taken to have one mean free path λ, which isn't calculated. Correlations that make electrons heavier are left out."], "structure": {"cell": {"a": 8.106, "c": 4.197}, "sites": [["Ca", "2a", 0, 0, 0], ["La", "4h", 0.1514, 0.6514, 0.5], ["As", "4g", 0.3437, 0.8437, 0]], "relaxed_in": "r²SCAN+rVV10", "starting_structure": "a calculated one from the Alexandria database"}, "values": {"plasma_frequency_eV": 1.65, "rms_fermi_velocity_1e5_m_per_s": 3.04, "resistivity_times_mean_free_path_1e-16_ohm_m2": 57.7, "lowest_plasma_frequency_eV": 1.5, "highest_plasma_frequency_eV": 1.71, "resistivity_times_mean_free_path_along_best_axis_1e-16_ohm_m2": 50.6, "resistivity_times_mean_free_path_along_worst_axis_1e-16_ohm_m2": 80.1}, "ground_state": {"method": "r²SCAN+rVV10", "program": "dft", "energy_above_hull_meV_per_atom": 11, "magnetic_order": "none"}, "notes_on_the_results": {"notes": ["The plasma frequency is 1.71 eV in the ab plane and 1.50 along c, with a root mean square of 1.65. On their own k-mesh, these sums have 0.31 states per eV and atom at the Fermi level.", "The resistivity times λ is 50.6 × 10⁻¹⁶ Ω m² in the ab plane and 80.1 along c, with a harmonic mean of 57.7."]}, "run_times": {"this_property": ["r²SCAN+rVV10 single point with band energies, 7 runs (10 atoms, 160 k-points): from 9 s (bands at 40 k-points) to 29 s (bands at 518 k-points) on 16 vCPUs (AMD EPYC), summing to 2.0 min.", "BoltzTraP2, band interpolation and Boltzmann transport, 4 runs (10 atoms, 4 bands): from 2 s (40 irreducible k-points) to 4 s (518 irreducible k-points) on 4 vCPUs (AMD EPYC), summing to 10 s.", "Together these used 33 vCPU-minutes."]}}